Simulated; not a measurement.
{"material": "Li2MgTl", "space_group": "Fm-3m (225)", "method": "Plane-wave PAW DFT in our DFT code, on a perfect, fully ordered crystal, which may really be disordered, or stable only at another pressure or temperature. The main method, r²SCAN, relaxed it at 0 K within its space group, and searched its primitive cell for a lower electronic or magnetic state. Its Fermi surface is in r²SCAN, PBEsol, LAK (the meta-GGA of Lebeda, Aschebrock and Kümmel), HSE06 and r²SCAN with spin–orbit coupling, all from that structure and any moments, with no further search. Spin–orbit coupling is left out unless it's named. The interpolated bands were cut into sheets at a row of energies, for a thermal mean at 295 K, and Chambers's formula was summed over the electrons' semiclassical orbits on them, without magnetic breakdown. Except in any section on phonons, the scattering isn't calculated. Every state is assumed to have either the same mean free path λ or the same relaxation time, whose size then cancels from the weak-field Hall coefficient.", "definitions": "The Hall tensor R is that of E = (R B) × J, and is negative for electrons. Its mean is a third of its trace. The Hall density is 1/|eR|, from that mean, and counts the carriers only for a single round pocket. ρλ is the resistivity times an equal path, and its mean is that of the mean conductivity. The Hall mobility is the size of the mean R over the mean resistivity, so in an anisotropic metal it mixes directions. It's left out where the anisotropy is extreme, or puts it above the mobility for every choice of axes. The ballistic conductance is per area of the named plane. x lies along a, y in the plane of a and b, and z at right angles to both.", "tests": "Our tests, as shares of a Hall tensor's largest component (or of 0.5e-10 m³/C, if that is more), for assumed scattering: in the main method, finer meshes and sheets moved about 4,000 metals' tensors at 0 K by a median 0.3%, about one in 100 by over 10%, and the worst by 56%. Our own sum over the triangles stands in for the orbits where the usual sheets failed, where ρλ differs over tenfold between directions, or where the tensors at 0 and 295 K lie very far apart. In PBEsol, VASP with BoltzTraP2 repeated 131 cells of up to 8 atoms within a median 2.5% for equal paths and 5% for equal times, though a tenth were over about 20% off, and the worst 73%. The finer settings moved the mean transverse magnetoresistance at 100 T nm by a median 0.3% of itself and up to 20%, where it's over 0.001%. HSE06's k-mesh is twice as coarse as the others', and neither it nor the phonons' meshes were tested.", "lab_check": "Our Hall coefficients missed their lab check, which was fixed beforehand for equal paths. In 15 nonmagnetic compounds at room temperature, two of them silicides and none an aluminide, the main method's differed from the measured ones by a median 59%, with one sign wrong, and 5 of 14 elements' signs were wrong too. For equal times the compounds' differed by 57%, with no sign wrong. With the phonons' own scattering they differed by 39%, with no sign wrong, in the 14 that gave a value. Most of the measurements are of films or were read off figures, and three doubtful ones were left out. Other studies of three of our worst misses, which we looked for only afterwards, differ from those used by up to tenfold and lie nearer to ours, so these figures may overstate our errors up to twofold.", "series": ["Crystals in Fm-3m with 2 Li, 1 Mg and 1 X in the primitive cell: Hall coefficients"], "with_the_phonons'_scattering": {"method": "The linearised Boltzmann equation was solved at 295 K, at each functional's own 0 K lattice and without spin–orbit coupling, with harmonic phonons and their couplings from density-functional perturbation theory. It leaves out thermal expansion, anharmonicity, defects and all other scattering. The mean free path is ρλ over the resistivity, averaged over three axes.", "by_method": {"r²SCAN": {"Hall_coefficient_1e-10_m3_C": 1.32, "resistivity_uohm_cm": 10.9, "mean_free_path_nm": 10.6, "Hall_mobility_cm2_V_s": 12.0, "cell_lengths_A": [6.705, 6.705, 6.705]}, "PBEsol": {"Hall_coefficient_1e-10_m3_C": 1.07, "resistivity_uohm_cm": 10.9, "mean_free_path_nm": 10.3, "Hall_mobility_cm2_V_s": 9.8, "cell_lengths_A": [6.674, 6.674, 6.674]}, "RPBE": {"Hall_coefficient_1e-10_m3_C": 0.623, "resistivity_uohm_cm": 12.9, "mean_free_path_nm": 8.97, "Hall_mobility_cm2_V_s": 4.8, "cell_lengths_A": [6.892, 6.892, 6.892]}}, "the_resistivity's_lab_check": "This method missed its lab check. At room temperature the main method differed from the measured phonon-limited resistivities of 10 compounds by a factor of 1.6 on average (7 too low). Studies of one compound can differ by 70%. It differed from 16 less certain values, most of which include defects' resistance, by a factor of 1.9 on average (15 too low)."}, "Hall_coefficient_at_295_K_for_assumed_scattering_1e-10_m3_C": {"r²SCAN": {"equal_mean_free_paths": 0.876, "equal_relaxation_times": 0.775}, "PBEsol": {"equal_mean_free_paths": 0.707, "equal_relaxation_times": 0.525}, "LAK": {"equal_mean_free_paths": 0.82, "equal_relaxation_times": 0.717}, "HSE06": {"equal_mean_free_paths": 0.823, "equal_relaxation_times": 0.683}, "r²SCAN with spin–orbit coupling": {"equal_mean_free_paths": 1.04, "equal_relaxation_times": 0.475}}, "its_mean_for_equal_paths": {"sign": "All 5 methods with a value have it positive, though they share that assumption.", "range_across_methods_1e-10_m3_C": 0.333, "as_percent_of_their_mean_size": 39.0}, "from_that_mean": {"r²SCAN": {"sign": "as of holes", "Hall_density_1e22_per_cm3": 7.12, "Hall_density_per_atom": 1.34, "Hall_mobility_for_each_nm_of_path_cm2_V_s": 0.76}, "PBEsol": {"sign": "as of holes", "Hall_density_1e22_per_cm3": 8.83, "Hall_density_per_atom": 1.66, "Hall_mobility_for_each_nm_of_path_cm2_V_s": 0.626}, "LAK": {"sign": "as of holes", "Hall_density_1e22_per_cm3": 7.62, "Hall_density_per_atom": 1.43, "Hall_mobility_for_each_nm_of_path_cm2_V_s": 0.718}, "HSE06": {"sign": "as of holes", "Hall_density_1e22_per_cm3": 7.58, "Hall_density_per_atom": 1.43, "Hall_mobility_for_each_nm_of_path_cm2_V_s": 0.72}, "r²SCAN with spin–orbit coupling": {"sign": "as of holes", "Hall_density_1e22_per_cm3": 6.0, "Hall_density_per_atom": 1.13, "Hall_mobility_for_each_nm_of_path_cm2_V_s": 0.837}}, "by_band_in_r²SCAN_for_equal_paths": {"about": "The bands near the Fermi level, upwards in energy, but for those with next to no part. Two that a screw axis sticks together on a face of the zone count as one.", "bands": [{"percent_of_the_conductivity": 4.0, "part_of_the_mean_Hall_coefficient_1e-10_m3_C": 0.356}, {"percent_of_the_conductivity": 36.6, "part_of_the_mean_Hall_coefficient_1e-10_m3_C": 1.29}, {"percent_of_the_conductivity": 49.2, "part_of_the_mean_Hall_coefficient_1e-10_m3_C": 0.239}, {"percent_of_the_conductivity": 10.2, "part_of_the_mean_Hall_coefficient_1e-10_m3_C": -1.01}]}, "magnetoresistance": {"about": "The rise of the resistivity in a field, in % and to no finer than 0.001, for equal paths. It depends only on the field times the path. A mean is over fields and currents along x, y and z. These values have no lab check.", "transverse_mean": {"r²SCAN": {"100 T nm": 0.67, "1000 T nm": 28.0}, "PBEsol": {"100 T nm": 0.66, "1000 T nm": 28.0}, "LAK": {"100 T nm": 0.67, "1000 T nm": 28.0}, "HSE06": {"100 T nm": 0.67, "1000 T nm": 28.0}, "r²SCAN with spin–orbit coupling": {"100 T nm": 0.51, "1000 T nm": 27.0}}, "longitudinal_mean": {"r²SCAN": {"100 T nm": 0.42, "1000 T nm": 15.0}, "PBEsol": {"100 T nm": 0.41, "1000 T nm": 15.0}, "LAK": {"100 T nm": 0.41, "1000 T nm": 15.0}, "HSE06": {"100 T nm": 0.41, "1000 T nm": 15.0}, "r²SCAN with spin–orbit coupling": {"100 T nm": 0.3, "1000 T nm": 15.0}}}, "Fermi_surface": {"r²SCAN": {"rho_lambda_1e-16_ohm_m2": 11.5, "mean_speed_1e5_m_s": 10.8, "ballistic_conductance_1e15_S_m2": {"(001)": 0.628, "(110)": 0.651, "(111)": 0.666}}, "PBEsol": {"rho_lambda_1e-16_ohm_m2": 11.3, "mean_speed_1e5_m_s": 10.2, "ballistic_conductance_1e15_S_m2": {"(001)": 0.64, "(110)": 0.665, "(111)": 0.681}}, "LAK": {"rho_lambda_1e-16_ohm_m2": 11.4, "mean_speed_1e5_m_s": 11.2, "ballistic_conductance_1e15_S_m2": {"(001)": 0.634, "(110)": 0.658, "(111)": 0.674}}, "HSE06": {"rho_lambda_1e-16_ohm_m2": 11.4, "mean_speed_1e5_m_s": 11.6, "ballistic_conductance_1e15_S_m2": {"(001)": 0.632, "(110)": 0.656, "(111)": 0.672}}, "r²SCAN with spin–orbit coupling": {"rho_lambda_1e-16_ohm_m2": 12.4, "mean_speed_1e5_m_s": 9.94, "ballistic_conductance_1e15_S_m2": {"(001)": 0.58, "(110)": 0.604, "(111)": 0.62}}}, "at_0_K": {"Hall_coefficient_1e-10_m3_C": {"r²SCAN": {"equal_mean_free_paths": 0.876, "equal_relaxation_times": 0.775}}, "largest_change_of_a_component_with_finer_meshes_and_sheets_in_r²SCAN": {"equal_mean_free_paths": {"1e-10_m3_C": 0.001, "percent_of_the_largest_component": 0.1}, "equal_relaxation_times": {"1e-10_m3_C": 0.001, "percent_of_the_largest_component": 0.1}}}, "copper_calculated_likewise": {"Hall_coefficient_at_295_K_1e-10_m3_C": {"with_the_phonons'_scattering": {"r²SCAN": -0.399, "PBEsol": -0.389, "RPBE": -0.477}, "equal_mean_free_paths": {"r²SCAN": -0.357, "PBEsol": -0.358, "LAK": -0.35, "HSE06": -0.375}, "equal_relaxation_times": {"r²SCAN": -0.452, "PBEsol": -0.453, "LAK": -0.444, "HSE06": -0.472}}, "transverse_magnetoresistance_at_100_T_nm_percent": {"r²SCAN": 0.027, "PBEsol": 0.027, "LAK": 0.027, "HSE06": 0.028}}, "structure_in_r²SCAN": {"conventional_cell": {"lengths_A": [6.705, 6.705, 6.705], "angles_deg": [90.0, 90.0, 90.0]}, "primitive_vectors_A": [[0.0, 3.3525, 3.3525], [3.3525, 0.0, 3.3525], [3.3525, 3.3525, 0.0]], "fractional_sites": [["Li", 0.25, 0.25, 0.25], ["Li", 0.75, 0.75, 0.75], ["Mg", 0.0, 0.0, 0.0], ["Tl", 0.5, 0.5, 0.5]]}, "run_times": ["r²SCAN relaxation of the crystal, with a search for lower electronic states, in our DFT code (4 atoms): 22 s on 32 vCPUs (AMD EPYC 9755).", "r²SCAN Fermi sheets at 295 K, with their orbits in a magnetic field, in our DFT code (4 atoms): 156 s on 16 vCPUs (Intel Xeon).", "r²SCAN Fermi sheets at 0 K, with their orbits in a magnetic field, in our DFT code, 2 runs (4 atoms): 18 to 28 s each on 16 vCPUs (Intel Xeon).", "PBEsol Fermi sheets at 295 K, with their orbits in a magnetic field, in our DFT code (4 atoms): 60 s on 16 vCPUs (Intel Xeon).", "LAK Fermi sheets at 295 K, with their orbits in a magnetic field, in our DFT code (4 atoms): 49 s on 16 vCPUs (AMD EPYC).", "HSE06 Fermi sheets at 295 K, with their orbits in a magnetic field, in our DFT code (4 atoms): 51 s on 16 vCPUs (AMD EPYC).", "r²SCAN with spin–orbit coupling Fermi sheets at 295 K, with their orbits in a magnetic field, in our DFT code (4 atoms): 78 s on 16 vCPUs (Intel Xeon).", "r²SCAN phonons and their Hall coefficient, in our DFT code (4 atoms): 728 s on 32 vCPUs (Intel Xeon).", "PBEsol relaxation of the crystal, with a search for lower electronic states, in our DFT code (4 atoms): 15 s on 32 vCPUs (AMD EPYC).", "PBEsol phonons and their Hall coefficient, in our DFT code (4 atoms): 559 s on 32 vCPUs (AMD EPYC).", "RPBE relaxation of the crystal, with a search for lower electronic states, in our DFT code (4 atoms): 55 s on 32 vCPUs (Intel Xeon).", "RPBE phonons and their Hall coefficient, in our DFT code (4 atoms): 771 s on 32 vCPUs (AMD EPYC 9755)."]}